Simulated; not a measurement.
{"formula": "Na3CrRh2Se6", "space_group": "C2/m", "property": "effective masses", "method": {"name": "r²SCAN without spin–orbit coupling or phonons, as the bare bands' conductivity masses, averaged over each edge's carriers at 300 K", "program": "The DFT code and BoltzTraP2 26.3.1", "known_error": "We have no test on magnets, whose masses depend strongly on the functional."}, "notes": ["A carrier's mass is the harmonic mean over directions.", "The distance to the next band is the least at one k-point, among the states within 0.1 eV of the edge.", "The masses are averaged over magnetic domains.", "The moments are held in their order, which a real crystal may have lost at 300 K. Another order, even of nearly the same energy, can halve or double a heavy mass.", "The remaining notes are on the crystal's structure and ground state.", "r²SCAN can choose the wrong magnetic order, or give one to a crystal that really has none."], "caution": "Some of these results are doubtful; see the notes after them.", "structure": {"cell": {"a": 6.511, "b": 11.276, "c": 7.034, "beta": 107.96}, "sites": [["Na", "2a", 0, 0, 0], ["Na", "4g", 0, 0.3329, 0], ["Cr", "2d", 0, 0.5, 0.5], ["Rh", "4h", 0, 0.1666, 0.5], ["Se", "4i", 0.2279, 0, 0.6964], ["Se", "8j", 0.234, 0.3312, 0.6959]], "relaxed_in": "r²SCAN", "starting_structure": "a calculated one from the Alexandria database"}, "values": {"electron_mass_mₑ": 0.56, "electron_masses_by_direction_mₑ": {"at 6° from a": 0.44, "along b": 0.54, "at 6° from the normal to the ab plane": 0.8}, "electron_density_of_states_mass_mₑ": 1.7, "effective_density_of_conduction_states_at_300_K_per_cm3": 5.6e+19, "distance_to_the_next_conduction_band_of_its_spin_eV": 0.13, "hole_mass_mₑ": 2.3, "hole_masses_by_direction_mₑ": {"at 15° from a": 1.4, "along b": 2.9, "at 15° from the normal to the ab plane": 4.3}, "hole_density_of_states_mass_mₑ": 3.0, "effective_density_of_valence_states_at_300_K_per_cm3": 1.3e+20, "distance_to_the_next_valence_band_of_its_spin_eV": 0.0}, "ground_state": {"method": "r²SCAN", "program": "dft", "energy_above_hull_meV_per_atom": 21, "magnetic_order": "antiferromagnetic"}, "notes_on_the_results": {"notes": ["The magnetic cell is twice as large as the crystal's primitive cell. That folds the bands, so the next band can be the same one, brought from another wavevector.", "A check of the slopes at some points suggests that the interpolation makes the holes about 9% too heavy.", "The remaining notes are on the crystal's structure and ground state.", "Without a U, the gap in r²SCAN of a compound with moments on an open d shell can be several times too narrow."]}, "run_times": {"this_property": ["r²SCAN single point with band energies, 6 runs (24 atoms, 90 k-points, spin-polarised): from 51 s (bands at 1 k-point) to 4.4 min (bands at 320 k-points) on 16 vCPUs (Intel Xeon), summing to 18 min.", "BoltzTraP2, band interpolation and Boltzmann transport (24 atoms, 20 bands, 562 irreducible k-points): 7 s on 4 vCPUs (AMD EPYC).", "Together these used 4.9 vCPU-hours."]}}